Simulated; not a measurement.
{"formula": "Ti2Zn3", "space_group": "I4/mmm", "property": "a calculation that gave no result", "of": {"calculation": "magnetocrystalline anisotropy", "settings": {"functional": "r2SCAN", "self-consistent": false}}, "method": {"name": "magnetocrystalline anisotropy, for the crystal as relaxed in r²SCAN", "program": "dft"}, "notes": ["The remaining notes are on the crystal's structure and ground state.", "r²SCAN can give a metal moments that are too large, or that the real one lacks, and can choose the wrong order."], "structure": {"cell": {"a": 2.821, "c": 18.893}, "sites": [["Ti", "4e", 0, 0, 0.3977], ["Zn", "2a", 0, 0, 0], ["Zn", "4e", 0, 0, 0.2045]], "relaxed_in": "r²SCAN", "starting_structure": "a calculated one from the Alexandria database"}, "ground_state": {"method": "r²SCAN", "program": "dft", "energy_above_hull_meV_per_atom": 34, "magnetic_order": "antiferromagnetic"}, "notes_on_the_results": {"notes": ["The anisotropy is not settled, since the spins' response to spin–orbit coupling could not be solved."]}, "run_times": {"this_calculation": ["r²SCAN single point with force-theorem magnetic anisotropy, stopped by an error (10 atoms, 242 k-points, spin-polarised): 35 s on 16 vCPUs (AMD EPYC)."]}}